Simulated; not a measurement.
{"formula": "Sr2Ni4SnAs3", "space_group": "P-4m2", "property": "Bader charges", "method": {"name": "r²SCAN, with Bader's analysis of the density", "program": "our DFT code", "known_error": "In our tests on over 100 crystals, our DFT code's and VASP's mean charges of an element differed by 0.01 e in the median, and by about 0.3 e at most, in perchlorates, where our DFT code's match a calculation with all the electrons."}, "notes": ["Sites are numbered by element in the order of the structure's list, and are given only where an element's atoms differ by 0.05 e or more.", "A Bader charge is not an oxidation state: in a salt it's usually smaller, and in an alloy it also counts how the atoms share the space.", "Our own script averages the atoms' charges, and gives any maximum of the density on a bond between two like atoms of a non-metal or metalloid to those atoms.", "Electrons between the atoms, as in an electride, count as an atom's unless the density has a maximum there.", "The values leave out spin–orbit coupling."], "values": {"mean_charges_e": {"Sr": 1.37, "Ni": -0.18, "Sn": 0.16, "As": -0.72}, "charges_of_unlike_sites_e": {"Ni1": -0.03, "Ni2": -0.03, "Ni3": -0.34, "As1": -0.62, "As2": -0.78}, "mean_basin_volumes_Å3": {"Sr": 17.3, "Ni": 14.7, "Sn": 21.0, "As": 21.7}}, "structure": {"cell": {"a": 4.249, "c": 9.935}, "sites": [["Sr", "2g", 0, 0.5, 0.2378], ["Ni", "1a", 0, 0, 0], ["Ni", "1b", 0.5, 0.5, 0], ["Ni", "2g", 0, 0.5, 0.6358], ["Sn", "1c", 0.5, 0.5, 0.5], ["As", "1d", 0, 0, 0.5], ["As", "2g", 0, 0.5, 0.879]], "relaxed_in": "r²SCAN", "starting_structure": "a calculated one from the Alexandria database"}, "ground_state": {"method": "r²SCAN", "program": "our DFT code", "energy_above_hull_meV_per_atom": 79, "magnetic_order": "none"}, "run_times": {"this_property": ["Our DFT code, r²SCAN single point with Bader charges (10 atoms, 486 k-points): 1.7 min on 4 vCPUs (Intel Xeon)."]}}